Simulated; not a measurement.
{"formula": "BaInSe2", "space_group": "P2_1/c", "property": "orbital make-up of the electronic states", "method": {"name": "r²SCAN+rVV10, with Löwdin's projections of the states", "program": "our DFT code", "known_error": "In our tests on 61 crystals, our DFT code and VASP agreed within 0.05 eV on a centre and 1 point on a share nine times in ten, but another choice of orbitals often changes a share by 10 to 60% of itself, and typically moves a centre by 0.1 eV, or by 0.3 for an early metal's d and 0.7 for a metal's p."}, "notes": ["Our DFT code projects the states on free atoms' orbitals, made orthogonal by Löwdin's method, and our own script averages over energy, so counts and shares are approximate.", "A shell's centre is the mean energy of the middle 80% of its filled states, over all its element's atoms, and its marks are the means around their 10% and 90% points. Its count includes its share of the bonds, so a formally empty shell has one too.", "Energies are from the Fermi level, and states are counted down to −17 eV. A shell may have gaps between its marks, so its centre is a mean and needn't be a level. Weight in a distant band can pull a mark far out, and the centre too.", "Densities of states are of both spins, and are converged to about 5%, except beside narrow peaks and in dips. Those at the Fermi level are averaged over about 0.1 eV, so beside a steep edge they take in its tail.", "The rest of the states lies in shells that aren't named, such as most elements' outer s, or in no orbital, as between the atoms. Most metals' empty p shells aren't projected on, so their neighbours' counts and shares take in part of that weight.", "The empty d shell of Ba is projected on for the shares, and not for the counts.", "The d shell of Ba is wide enough to take in part of the neighbours' states, so its weight at the Fermi level can be too high.", "These states are calculated without spin–orbit coupling, which would split Ba 5p, In 5p and Se 4p."], "structure": {"cell": {"a": 7.921, "b": 9.167, "c": 7.891, "beta": 110.49}, "sites": [["Ba", "4e", 0.2391, 0.1242, 0.5011], ["In", "4e", 0.2966, 0.6712, 0.606], ["Se", "4e", 0.0644, 0.6865, 0.8086], ["Se", "4e", 0.4692, 0.104, 0.2301]], "relaxed_in": "r²SCAN+rVV10", "starting_structure": "a calculated one from the Alexandria database"}, "values": {"filled_shells": {"Ba 5p": {"electrons_per_atom": 6.0, "centre_eV": -13.76, "lower_mark_eV": -14.3, "upper_mark_eV": -12.6}, "In 5s": {"electrons_per_atom": 1.4, "centre_eV": -4.78, "lower_mark_eV": -8.7, "upper_mark_eV": -0.5}, "In 5p": {"electrons_per_atom": 1.5, "centre_eV": null, "lower_mark_eV": null, "upper_mark_eV": -1.8}, "Se 4p": {"electrons_per_atom": 4.9, "centre_eV": -2.97, "lower_mark_eV": -5.1, "upper_mark_eV": -2.0}}, "states_at_the_fermi_level_per_eV_per_atom": 0.12, "mean_states_per_eV_per_atom_in_ranges_from_the_fermi_level": {"−1.5 to 0 eV": 0.17, "−0.3 to 0 eV": 0.16, "0 to 0.3 eV": 0.12, "0 to 1.5 eV": 0.17}, "shares_at_the_fermi_level_percent": {"In 5s": 37, "Se 4p": 35, "In 5p": 14, "Ba 5d": 7, "the rest": 7}, "states_at_the_fermi_level_per_eV_per_atom_of_its_element": {"Ba 5d": 0.032, "In 5s": 0.18, "In 5p": 0.068, "Se 4p": 0.083}}, "ground_state": {"method": "r²SCAN+rVV10", "program": "our DFT code", "energy_above_hull_meV_per_atom": 149, "magnetic_order": "none"}, "notes_on_the_results": {"notes": ["Part of In 5p lies far down, among the s bands, which pull its lower mark down to −13.7 eV, and can pull its centre too, which comes out at −5.38 eV, so neither is given as a value.", "Within 1.5 eV of the Fermi level the density of states, per eV and atom and averaged over about 0.1 eV, is highest (0.29) at −0.90 eV. It stays above half of that from −1.13 to −0.08 eV. Unaveraged, it is under 0.002, as in a gap or a very light band, from about −1.81 to −1.31 eV."]}, "run_times": {"this_property": ["Our DFT code, r²SCAN+rVV10 single point with density of states, 2 runs (16 atoms, 100 k-points, 567-point k-mesh for the density of states): 2.5 to 2.7 min each on 16 vCPUs (Intel Xeon).", "Of these, the runs added for the analysis of the shells (methods run: r²SCAN+rVV10) used 41 vCPU-minutes.", "Of these, the runs added for the analysis of the Fermi level (methods run: r²SCAN+rVV10) used 43 vCPU-minutes.", "A calculation may also rest on runs that weren't added for it."]}}